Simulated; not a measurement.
{"material": "AlN with Ca on 16.7% of the cation sites and Ti on 16.7% of the cation sites, as a (0001) film at +1% biaxial strain", "series": ["AlN with 8 X on cation sites and 8 Ti on cation sites, in a cell of 48 formula units, as a film at +1% strain: the element X changes", "AlN with n Ca on cation sites and n Ti on cation sites, in a cell of 48 formula units, as a film at +1% strain: the number n changes", "AlN with 8 Ca on cation sites and 8 Ti on cation sites, in a cell of 48 formula units, as a film: the strain changes", "AlN with 8 Ca on cation sites and 8 X on cation sites, in a cell of 48 formula units, as a film at +1% strain: the element X changes"], "method": "Plane-wave PAW DFT in our DFT code, with static nuclei, in a neutral periodic cell of 48 formula units, Al32Ca8Ti8N48. Structures were searched with the learned potential PET-MAD, which also proposed the steps, and relaxed on r²SCAN+rVV10's forces at the k-point (¼, ¼, ¼). Values in r²SCAN, PBEsol and LDA are each relaxed again in that functional, on its own lattice, and HSE06's are single points on the r²SCAN+rVV10 structures. Energies, gaps and charges are taken on four k-points that include Γ, after a search for lower electronic states, which also tries spin in the main method, and in the others if the gap is narrow. A gap is between the last filled and the first empty level there, a defect's included. The smooth cutoff is centred at 570 eV, or 510 eV in HSE06. The film is a bulk cell with no surfaces, whose plane is held at this strain from the same composition's stress-free wurtzite phase (positive is tensile). Its height is free. The cations are in one fixed quasi-random arrangement. Coordinations are Hoppe's effective ones, with their weighted bond lengths. The layered structure is the wurtzite's own cell, relaxed with each column's mean buckling held at zero, so it needn't be a minimum. Two cells' levels are lined up by the mean electrostatic potential at their N atoms. There is no vibrational, surface or interface energy.", "known_errors": ["The checks against measurements give mean differences, for r²SCAN+rVV10 unless another method is named. Our marks were set beforehand. A value's is in brackets, and changes between compositions or stresses have to be within 50% of their size, with 80% going the right way.", "The lattice constant a, against AlScN and GaScN films: 0.8% off on 13 values (mark 1%); the changes are 31% off; 9 of 9 go the right way. This met our marks.", "The ratio c/a, against AlScN, AlBN, GaScN and ZnMgO films: 0.9% off on 20 values (mark 1.5%); the changes are 33% off; 12 of 12 go the right way. This met our marks.", "The HSE06 gap, against AlScN, AlBN, AlYN and ZnMgO films: 12% off on 13 values (mark 10%); the changes are 39% off; 7 of 8 go the right way. This missed our marks.", "The dopant's share past which rock salt is lower than wurtzite, against where it first appears in films: 33% off on 4 values (mark 25%). This missed our marks. It's 49% against 35 to 40% in AlScN, 37% against 58% in ZnMgO, and 19% against 30% in AlCrN.", "Other dopants weren't checked, nor the effects of vacancies or strain.", "VASP's r²SCAN+rVV10 differs by 1% on 7 energies (of 339 meV per formula unit on average).", "In undoped crystals, on 33 energies (of 350 meV per formula unit on average), the differences from the RPA are 3% for r²SCAN+rVV10, 5% for r²SCAN, 9% for PBEsol, 6% for LDA and 4% for HSE06.", "A doped cell's stress-free phases are searched twice, the second time harder. So a lower form may remain.", "Another quasi-random arrangement of the dopants changed 36 energies between phases by 5% on average, and 27 meV per formula unit at most."], "energy_over_the_wurtzite_phase_meV_per_formula_unit": {"layered hexagonal (held flat)": {"r²SCAN+rVV10": 270.9, "r²SCAN": 280.9, "PBEsol": 228.1, "LDA": 222.0, "HSE06": 274.2, "methods_agree_on_the_sign": "yes"}}, "lowest_of_these": {"r²SCAN+rVV10": "wurtzite", "r²SCAN": "wurtzite", "PBEsol": "wurtzite", "LDA": "wurtzite", "HSE06": "wurtzite"}, "changes": {"from": "AlN with Ca on 16.7% of the cation sites and Ti on 16.7% of the cation sites, as a (0001) film at 0% biaxial strain", "the layered hexagonal (held flat) phase's energy over the wurtzite phase's, in meV per formula unit": {"r²SCAN+rVV10": -63.5, "r²SCAN": -62.7, "PBEsol": -61.2, "LDA": -63.4, "HSE06": -62.7, "methods_agree_on_the_sign": "yes"}, "the wurtzite phase's gap, in eV": {"r²SCAN+rVV10": 0.0, "r²SCAN": 0.0, "PBEsol": 0.0, "LDA": 0.0, "HSE06": 0.01, "methods_agree_on_the_sign": "too close to tell"}, "the wurtzite phase's last filled and first empty levels, in eV": {"HSE06": [0.02, 0.03]}}, "phases": {"wurtzite": {"search": "PET-MAD relaxed 17 starts, of which 17 kept this phase, and r²SCAN+rVV10 refined 1.", "r²SCAN+rVV10": {"a_A": 3.282, "c_A": 5.049, "c_over_a": 1.538, "mean_u": 0.3918, "least_and_most_buckling_of_a_column_A": [0.14, 0.7], "volume_per_cation_site_A3": 23.55, "by_element": {"Al": {"coordination": 3.9, "bond_A": 1.91, "bader_charge_e": 2.49}, "Ca": {"coordination": 4.1, "bond_A": 2.285, "bader_charge_e": 1.44}, "Ti": {"coordination": 3.8, "bond_A": 1.93, "bader_charge_e": 2.02}, "N": {"coordination": 3.5, "bond_A": 1.925, "bader_charge_e": -2.23}}, "mean_stress_in_the_plane_GPa": 3.0}, "r²SCAN": {"a_A": 3.287, "c_A": 5.062}, "PBEsol": {"a_A": 3.287, "c_A": 5.037}, "LDA": {"a_A": 3.261, "c_A": 4.986}, "gap_eV": {"r²SCAN+rVV10": 1.61, "r²SCAN": 1.62, "PBEsol": 1.36, "LDA": 1.33, "HSE06": 2.49}}, "layered hexagonal (held flat)": {"r²SCAN+rVV10": {"a_A": 3.282, "c_A": 4.497, "c_over_a": 1.37, "mean_u": 0.5, "least_and_most_buckling_of_a_column_A": [0.0, 0.0], "volume_per_cation_site_A3": 20.98, "by_element": {"Al": {"coordination": 3.6, "bond_A": 1.874, "bader_charge_e": 2.51}, "Ca": {"coordination": 4.7, "bond_A": 2.201, "bader_charge_e": 1.38}, "Ti": {"coordination": 3.9, "bond_A": 1.925, "bader_charge_e": 2.03}, "N": {"coordination": 3.5, "bond_A": 1.902, "bader_charge_e": -2.24}}, "mean_stress_in_the_plane_GPa": -20.0}, "r²SCAN": {"a_A": 3.287, "c_A": 4.515}, "PBEsol": {"a_A": 3.287, "c_A": 4.475}, "LDA": {"a_A": 3.261, "c_A": 4.422}, "gap_eV": {"r²SCAN+rVV10": 0.73, "r²SCAN": 0.74, "PBEsol": 0.47, "LDA": 0.42, "HSE06": 1.5}, "last_filled_and_first_empty_levels'_shifts_from_the_wurtzite_phase_eV": {"HSE06": [0.49, -0.5]}}}, "r²SCAN+rVV10_structure_of_the_wurtzite_phase": {"cell_A": [[9.847, 0.0, 0.0], [0.0, 11.37, 0.0], [0.0, 0.0, 10.098]], "fractional_positions": {"Al": "0.9970 0.0061 0.0007; 0.1687 0.2439 0.0036; 0.0026 0.1574 0.2503; 0.9938 0.0045 0.5032; 0.1590 0.2571 0.5043; 0.9974 0.1714 0.7499; 0.1576 0.4172 0.7437; 0.9845 0.6707 0.2603; 0.1583 0.9212 0.2538; 0.9939 0.4990 0.5104; 0.9919 0.6660 0.7411; 0.1537 0.9134 0.7499; 0.3301 0.1622 0.2592; 0.5066 0.4119 0.2594; 0.5069 0.2517 0.4971; 0.3349 0.4998 0.0176; 0.5065 0.7351 0.0033; 0.5111 0.9209 0.2624; 0.5169 0.7513 0.4979; 0.5140 0.9009 0.7472; 0.8382 0.2508 0.9950; 0.6699 0.1619 0.2581; 0.6725 0.0003 0.5045; 0.8355 0.2451 0.5018; 0.6724 0.1712 0.7425; 0.8360 0.4147 0.7457; 0.6633 0.4930 0.0029; 0.8307 0.9228 0.2628; 0.6757 0.4992 0.5012; 0.8300 0.7557 0.5093; 0.6744 0.6628 0.7469; 0.8400 0.9274 0.7460", "Ca": "0.1621 0.4081 0.2394; 0.3388 0.9883 0.9878; 0.3350 0.9942 0.4922; 0.3331 0.1591 0.7331; 0.5065 0.4204 0.7468; 0.3346 0.6925 0.7554; 0.6639 0.0091 0.9875; 0.8245 0.7597 0.9819", "Ti": "0.9970 0.4991 0.9902; 0.1573 0.7461 0.0128; 0.1514 0.7509 0.4921; 0.5017 0.2575 0.0097; 0.3388 0.6706 0.2411; 0.3261 0.4995 0.4983; 0.8321 0.4121 0.2470; 0.6729 0.6661 0.2526", "N": "0.9944 0.9972 0.1935; 0.1652 0.2180 0.1865; 0.9986 0.1670 0.4398; 0.1551 0.4242 0.4594; 0.0056 0.0100 0.6886; 0.1396 0.2639 0.6890; 0.0039 0.1718 0.9420; 0.1694 0.4167 0.9605; 0.9714 0.5172 0.1811; 0.1513 0.7487 0.2081; 0.9844 0.6593 0.4475; 0.1316 0.9055 0.4364; 0.9962 0.5016 0.7004; 0.1307 0.7599 0.6739; 0.0187 0.6532 0.9292; 0.1384 0.8968 0.9440; 0.3354 0.9918 0.2314; 0.5044 0.2476 0.2088; 0.3288 0.1974 0.4446; 0.5105 0.4211 0.4488; 0.3325 0.9546 0.7212; 0.5246 0.2406 0.6739; 0.3409 0.1903 0.9575; 0.4939 0.4214 0.9787; 0.3577 0.5094 0.2099; 0.5103 0.7520 0.1993; 0.3371 0.6753 0.4404; 0.5326 0.9038 0.4424; 0.3070 0.5009 0.6777; 0.5349 0.7480 0.6753; 0.3281 0.6649 0.9950; 0.5153 0.8754 0.9285; 0.6705 0.0027 0.2142; 0.8373 0.2473 0.1896; 0.6746 0.1669 0.4429; 0.8380 0.4124 0.4381; 0.6718 0.0035 0.6958; 0.8373 0.2523 0.6905; 0.6691 0.2023 0.9315; 0.8309 0.4160 0.9420; 0.6683 0.4937 0.1977; 0.8286 0.7570 0.2161; 0.6755 0.6615 0.4394; 0.8360 0.9185 0.4537; 0.7011 0.5108 0.6799; 0.8346 0.7546 0.7016; 0.6434 0.6398 0.9345; 0.8549 0.9402 0.9233"}}, "run_times": ["one phase's search with PET-MAD, and its r²SCAN+rVV10 relaxations in our DFT code, 2 runs (96 atoms): 181 to 259 s each on 8 vCPUs (AMD EPYC).", "one phase's r²SCAN+rVV10 relaxations in our DFT code as a clamped film, with starts and steps from PET-MAD (96 atoms): 154 s on 8 vCPUs (Intel Xeon).", "one route's r²SCAN+rVV10 relaxations and elastic bands in our DFT code, with starts and steps from PET-MAD (96 atoms): 823 s on 8 vCPUs (AMD EPYC 9755).", "r²SCAN+rVV10 single points in our DFT code, with a search for lower electronic states and Bader charges (96 atoms): 708 s on 8 vCPUs (AMD EPYC 9755).", "the phases, bands and saddle relaxed again in r²SCAN, in our DFT code, with steps from PET-MAD (96 atoms): 432 s on 8 vCPUs (AMD EPYC 9755).", "r²SCAN single points in our DFT code, with a search for lower electronic states (96 atoms): 252 s on 8 vCPUs (AMD EPYC 9755).", "the phases, bands and saddle relaxed again in PBEsol, in our DFT code, with steps from PET-MAD (96 atoms): 348 s on 8 vCPUs (AMD EPYC 9755).", "PBEsol single points in our DFT code, with a search for lower electronic states (96 atoms): 258 s on 8 vCPUs (AMD EPYC 9755).", "the phases, bands and saddle relaxed again in LDA, in our DFT code, with steps from PET-MAD (96 atoms): 434 s on 8 vCPUs (AMD EPYC 9755).", "LDA single points in our DFT code, with a search for lower electronic states (96 atoms): 290 s on 8 vCPUs (AMD EPYC 9755).", "HSE06 single points in our DFT code, with a search for lower electronic states (96 atoms): 56 s on one H100."]}